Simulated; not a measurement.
{"step": "BC* → B* + C*", "face": "tetragonal MoSi₂(112)", "about": "Part of a survey of atoms and small clusters of C, B, Si and P, some with N or O, which a precursor or co-reactant might leave in the thermal atomic layer deposition of MoSi2 on itself. The slab was cut from the crystal at rev-vdW-DF2's lattice (a = 3.215, c = 7.867 Å), and is 8.3 Å thick, with its lowest 57% of atoms held and Si outermost. In rev-vdW-DF2 it had the lowest surface energy of 19 endings of 9 low-index faces that aren't polar, each in its smallest cell, at chemical potentials midway between those of the film's equilibria with its two neighbouring solids. In rev-vdW-DF2's tests of this slab with Cl, CO and an adatom, a finer k-mesh than the energies' moved an energy of adsorption by up to 0.02 eV (1.8%), a wider cell (where the site was the same) by 0.03 eV (2.3%), and more held layers by 0.09 eV (7.4%), where the percentages are of those energies' mean size. Its outer atoms shift off their symmetric places, in patterns that lie within 0.02 eV a cell of one another. The film is taken to be this form of the crystal, though it may grow in another, or be amorphous.", "method": "Plane-wave PAW DFT in our DFT code. rev-vdW-DF2 made the structures and vibrations, from starts that learned potentials proposed, and r²SCAN+rVV10, optB88-vdW and RPBE are single points on those structures. optB88-vdW is close kin to rev-vdW-DF2, so their agreement shows little, and RPBE has no dispersion, so it binds large fragments too weakly. A star marks what is adsorbed. Each fragment is alone in its cell on a clean face, where a film that grows is crowded and rough. Energies are electronic, with no zero-point energy unless they say so. The slab is Mo24Si60, with its lowest 48 atoms held, in a cell of 1.24 nm² by 22.5 Å, with a dipole correction. Its k-mesh is 2×2 shifted for structures and 3×3 for energies, which are extrapolated from a Gaussian smearing of 0.2 eV. Each energy had a search for lower electronic states. rev-vdW-DF2's also tested for a magnet, and the other methods have spin only where it found one. Wavenumbers are with the slab held still, so by the reduced mass the stretch of a bond to one of its atoms is too low, by up to about half where that atom is much the lighter. Reactants and products are each at their lowest found, and apart, from runs that aren't among those timed here. Atoms count as bonded within 1.22 times the sum of their covalent radii plus 0.1 Å, and hollows of different stacking aren't told apart.", "search": "The learned potential PET-MAD began 18 scans and 40 guesses with the bonds half made, and refined the lowest, which it also tried at 24 other places. Another learned potential climbed from 32 copies of the lowest tops. DFT tried 4 of the lowest paths, and a lower one may exist. Moves between sites and conformers are taken to be faster than the step. One calculator jumped between all these structures, which is the likely cause of any warning on its trajectory's energy.", "known_errors": ["Against 15 barriers of small molecules on Ru, Rh, Ir and NiAl, derived from measurements (three are those of functionals that match molecular beams, one of them RPBE), the mean absolute error was 0.41 eV (46% of the mean size) in rev-vdW-DF2, 0.50 (55%) in r²SCAN+rVV10, 0.35 (39%) in optB88-vdW and 0.16 (18%) in RPBE. On average rev-vdW-DF2 put the 7 from the gas 0.56 eV (77%) too low, the 5 splittings on the surface 0.29 eV (31%) too low and the 3 recombinations 0.28 eV (22%) too high. In rev-vdW-DF2, 29 differences between them of over 0.2 eV (0.87 on average) were 58% off, and 86% had the right sign. So rev-vdW-DF2 missed our pass mark (0.2 eV and 25%, with differences under 50% off and 85% right in sign). RPBE met it. Trends between faces are barely tested. No measured case had a halogen, a precursor or a large ligand, or was on Mo or a silicide.", "No measured case had B, Si, P, a bare cluster or a C–C scission, and the error in an energy of formation grows with each atom.", "A random 162 steps were searched again on PET-MAD alone, about three times as hard and from another seed. In rev-vdW-DF2 its top was over 0.1 eV lower (about 14% of a typical barrier) in 24, and that much higher in 11. Only 10 of the lower ones were converged saddles that lead to the products, and those were at most 0.5 eV lower.", "As a test of the program alone, VASP made r²SCAN+rVV10 single points on the same structures for 1099 steps of smaller fragments without spin. Its barriers differed from our DFT code's by a mean 0.004 eV (0.6% of their mean size), and by at most 0.03."], "outcome": "The top is a saddle that was converged on DFT's forces, with a negative curvature along its mode. DFT relaxations from its two sides gave the structures before and after it. Those could stop at 0.05 eV/Å, so either may be a shelf and no true minimum.", "top_above_the_reactants_eV": {"rev-vdW-DF2": 1.83, "r²SCAN+rVV10": 2.13, "optB88-vdW": 1.79, "RPBE": 1.92, "range": "0.34 eV, 18% of their mean size (0.34 eV without RPBE)"}, "reaction_energy_eV": {"rev-vdW-DF2": 0.8, "r²SCAN+rVV10": 0.95, "optB88-vdW": 0.78, "RPBE": 0.88, "range": "0.17 eV, 20% of their mean size (0.17 eV without RPBE)", "signs": "agree"}, "rates": {"about": "By transition-state theory, at kT/h over the highest in free energy of the top and the two sides, with no tunnelling, diffusion or count of equivalent paths. Where two fragments meet, a constant is per site, and is to be multiplied by both coverages. The adsorbate's atoms vibrate harmonically on a rigid slab, with imaginary modes and those under 50 cm⁻¹ raised to that, which understates the entropy of what is loosely bound.", "°C": [200, 300, 400], "forward": {"rev-vdW-DF2_zero_point_change_to_the_top_eV": -0.05, "rev-vdW-DF2_prefactor_over_the_top_at_300_°C_per_s": "6.9e+12", "log10_rate_constant_per_s": {"rev-vdW-DF2": [-6.1, -2.8, -0.4], "r²SCAN+rVV10": [-9.4, -5.4, -2.7], "optB88-vdW": [-5.7, -2.4, -0.1], "RPBE": [-7.1, -3.6, -1.1], "range": [3.7, 3.0, 2.6], "range_without_RPBE": [3.7, 3.0, 2.6]}}, "backward": {"rev-vdW-DF2_zero_point_change_to_the_top_eV": -0.04, "rev-vdW-DF2_prefactor_over_the_top_at_300_°C_per_s": "8.7e+12", "log10_rate_constant_per_s": {"rev-vdW-DF2": [2.4, 4.3, 5.6], "r²SCAN+rVV10": [0.7, 2.9, 4.4], "optB88-vdW": [2.6, 4.4, 5.7], "RPBE": [2.2, 4.1, 5.5], "range": [1.9, 1.5, 1.3], "range_without_RPBE": [1.9, 1.5, 1.3]}}}, "in_rev-vdW-DF2": {"apart": {"BC*": "B to 1 Mo and 1 Si; C to 1 Mo and 2 Si", "B*": "B to 3 Mo and 4 Si", "C*": "C to 1 Mo and 2 Si"}, "along_the_path": {"before": {"eV_against_the_top_on_the_structures_mesh": -1.05, "parting_B1–C2_Å": 1.63, "bonded": "B to 3 Mo and 4 Si; C to 1 Mo and 2 Si"}, "top": {"eV_against_the_top_on_the_structures_mesh": 0.0, "parting_B1–C2_Å": 2.06, "bonded": "B to 3 Mo and 4 Si; C to 1 Mo and 3 Si"}, "after": {"eV_against_the_top_on_the_structures_mesh": -0.61, "parting_B1–C2_Å": 2.86, "bonded": "B to 3 Mo and 4 Si; C to 1 Mo and 3 Si"}}, "at_the_top": {"bonds_to_the_slab_Å": {"B1–Si(s)": [2.01, 2.04, 2.11, 2.16], "B1–Mo(s)": [2.32, 2.51, 2.51], "C2–Si(s)": [1.85, 1.93, 2.04], "C2–Mo(s)": [2.25]}, "bader_charge_e": -3.36, "bader_charges_e": {"B1": -1.37, "C2": -1.99}, "work_function_eV": {"clean": 4.58, "with_it": 4.68}, "d_band_centre_of_the_bonded_atoms_when_clean_eV": -0.27, "largest_move_of_a_slab_atom_Å": 1.72, "wavenumbers_cm-1": "168 422 451 521 601 690", "structure_Å": "B1 0.00 0.00 -1.03; C2 -0.84 -0.92 0.61; Mo(s) -1.58 0.13 -2.97; Si(s) 1.01 -0.79 -2.58; Si(s) -0.01 1.92 -1.72; Mo(s) 2.35 0.89 -1.13; Mo(s) -0.70 -2.20 -1.23; Si(s) -1.93 0.31 -0.23; Si(s) 1.08 -0.90 0.61; Si(s) -2.22 -2.43 0.72"}}, "doubts": ["Some of these results are doubtful; see the notes after them."], "notes_on_the_results": {"doubts": ["B* moves an atom of the slab by 1.0 Å, so it doesn't simply lie on the face as that was cut.", "B* has an atom of B sunk below the slab's outer ones, and lies 0.69 eV in rev-vdW-DF2 under its lowest pose without that. Sites under a face weren't sought, so another face's or fragment's may have been missed.", "C* moves distant atoms of the slab by up to 0.43 Å, so its energy may include a change of the face itself.", "On a rigid slab the saddle has no imaginary mode, so its lowest one is left out of the rates.", "The top moves distant atoms of the slab by up to 0.44 Å, so its energy may include a change of the face itself."]}, "run_times": ["a search for a fragment's poses with the learned potential PET-MAD (86 atoms): 241 s on 16 vCPUs (Intel Xeon).", "a search for a step's saddles with the learned potential PET-MAD (86 atoms): 671 s on 16 vCPUs (Intel Xeon).", "rev-vdW-DF2 search for a saddle and its ends in our DFT code, with the learned potential PET-MAD choosing the steps, 2 runs (86 atoms): 355 to 764 s each on 16 vCPUs (AMD EPYC).", "rev-vdW-DF2 relaxation of a slab in our DFT code (84 atoms): 23 s on 16 vCPUs (AMD EPYC).", "rev-vdW-DF2 single point on a slab in our DFT code, with a search for lower electronic states, 3 runs (84 to 86 atoms): 14 to 182 s each on 16 vCPUs (AMD EPYC).", "r²SCAN+rVV10 single point on a slab in our DFT code, with a search for lower electronic states, 2 runs (84 to 86 atoms): 67 to 302 s each on 16 vCPUs (AMD EPYC, Intel Xeon).", "optB88-vdW single point on a slab in our DFT code, with a search for lower electronic states, 2 runs (84 to 86 atoms): 36 to 113 s each on 16 vCPUs (AMD EPYC, Intel Xeon).", "RPBE single point on a slab in our DFT code, with a search for lower electronic states, 2 runs (84 to 86 atoms): 15 to 28 s each on 16 vCPUs (AMD EPYC).", "searches for saddles and their ends with a learned potential, and not DFT (86 atoms): 23 s on one shared H100.", "rev-vdW-DF2 force constants of an adsorbate by finite differences in our DFT code (86 atoms): 192 s on 16 vCPUs (Intel Xeon)."]}